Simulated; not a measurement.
{"formula": "CuGa2AsSe2", "space_group": "I-4m2", "property": "point defect", "of": {"defect": "F on Se's site"}, "method": {"name": "r²SCAN supercell at one k-point, searched from several starting structures in PBEsol, corrected for its size, and set against HSE06's band edges", "program": "VASP 6.6.1, with our DFT code for the band edges and the permittivity, and pydefect 0.10.1 for the correction", "known_error": "Twenty donors' levels were 0.15 eV from measured ones on average, but the seven deeper than 0.1 eV were 0.4 off and the worst 1.4; formation energies were 0.5 eV off for Schottky and Frenkel pairs, nearly all in halides, and a like calculation of neutral oxygen vacancies was 0.8 eV off."}, "notes": ["Charges from +1 to −1 were calculated, in a supercell of 54 atoms whose images lie 11.9 Å apart. There, at one mean-value k-point, away from Γ, VASP relaxed nine defect structures with PBEsol, and then, with r²SCAN, the best at each charge that the defect held. A relaxation stops, often at its first step in the second functional, once it is predicted to gain under 4 meV more in the first or 8 meV in the second, and that gain is counted. One that runs out of steps may have up to 50 meV left. The size correction (after Kumagai and Oba) uses a static permittivity of 11.2 to 12.2 by axis, from our DFT code's perturbation theory with r²SCAN. That functional gives this crystal a direct gap of only 0.19 eV, so the permittivity is a rough one, from a coarse k-mesh that avoids the points of high symmetry.", "F₂ is taken as no richer than at 1000 K and 1 bar, and all else is at 0 K.", "Only the nearest neighbours are listed, so longer bonds may be left out.", "The remaining notes are on the crystal's structure and ground state.", "r²SCAN puts Cu's and Ag's filled d levels too high, so such a compound's gap is typically 0.6 to 1.1 eV too narrow, and can close."], "values": {"host_band_gap_eV": 0.89, "stable_charges": [1, -1], "transition_levels": [{"charges": "+1/-1", "above_valence_band_eV": 0.76, "below_conduction_band_eV": 0.12}], "formation_energy_with_fermi_level_at_valence_band_top_eV": {"+1": 1.25, "-1": 2.77}, "formation_energy_with_fermi_level_in_mid_gap_eV": 1.69, "growth_for_these_energies": {"favours_the_defect": "most", "chemical_potentials_from_elements_at_0_K_eV": {"F": -3.71, "Se": -0.91}, "in_equilibrium_with": ["the phases into which the crystal would decompose, in its place", "elemental Cu", "solid GaAs from the Materials Project", "solid GaF₃ from the Materials Project", "solid GaSe from the Materials Project"]}}, "structure": {"cell": {"a": 3.963, "c": 16.921}, "sites": [["Cu", "2a", 0, 0, 0], ["Ga", "4e", 0, 0, 0.3337], ["As", "2c", 0, 0.5, 0.25], ["Se", "4f", 0, 0.5, 0.5803]], "relaxed_in": "r²SCAN", "starting_structure": "a calculated one, made by putting other elements into a structure from the Materials Project or the Crystallography Open Database and relaxing it with the learned potential PET-OMat"}, "ground_state": {"method": "r²SCAN", "program": "our DFT code", "energy_above_hull_meV_per_atom": 12, "magnetic_order": "none"}, "notes_on_the_results": {"notes": ["Aligned by the mean electrostatic potential, HSE06's valence-band top lies 0.51 eV below r²SCAN's, and its conduction-band bottom 0.19 eV above r²SCAN's, whose gap is 0.19 eV with the supercell's settings. Unless it is said below, a deep level stays put while those edges move, so its depth changes by that edge's shift.", "The level (+1/−1) takes more than one electron at once (negative U), and there the charge 0 lies 0.11 eV higher by a hydrogen-like estimate.", "At a charge of +1, it has 2 Ga at 2.03 Å, where Se had 2 Cu at 2.40 Å and 2 Ga at 2.46 Å (of which 2 Cu are now 3.54 to 3.60 Å away), and lies 0.9 Å off the site. At a charge of −1, it has 2 Ga at 1.87 to 2.63 Å and 1 Cu at 2.34 Å, where Se had 2 Cu at 2.40 Å and 2 Ga at 2.46 Å (of which 1 Cu is now 2.99 Å away), and lies 0.9 Å off the site, and one Ga atom has moved 0.9 Å towards the defect's site.", "These energies put the crystal 12 meV per atom above its competing phases of other formulas, which is within the functional's error, so it is taken as level with them, which narrows the chemical potentials' range or fixes them."]}, "run_times": {"this_property": ["Our DFT code, r²SCAN single point (6 atoms, 64 k-points): 6 s on 4 vCPUs (AMD EPYC).", "Our DFT code, HSE06 single point with band energies, 2 runs (6 atoms, 147 k-points): 45 s (bands at 1 k-point) and 72 s (bands at 3 k-points) on 16 vCPUs (AMD EPYC).", "Our DFT code, HSE06 single point (6 atoms, 147 k-points): 40 s on 16 vCPUs (AMD EPYC).", "Our DFT code, r²SCAN single point with band energies (6 atoms, 144 k-points, bands at 4 k-points): 8 s on 4 vCPUs (AMD EPYC).", "Our DFT code, r²SCAN DFPT permittivity and Born charges with their ground state (6 atoms, 64 k-points): 4.4 min on 4 vCPUs (AMD EPYC).", "Our DFT code, r²SCAN DFPT Γ-point phonons with their ground state (6 atoms, 64 k-points): 14 min on 4 vCPUs (AMD EPYC).", "pydefect, finite-size charge corrections, 8 runs: 2 to 3 s each on 4 vCPUs, summing to 17 s.", "Its runs, timed or not, include those on the perfect crystal, and any on an element, but not those behind its hull of competing phases."]}}